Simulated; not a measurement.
{"formula": "SrHfO3", "space_group": "Pnma", "property": "point defect", "of": {"defect": "Cl on O's site", "site": ["O", "4c", 0.4849, 0.25, 0.5694]}, "method": {"name": "r²SCAN supercell at one k-point, searched from several starting structures in PBEsol, corrected for its size, and set against HSE06's band edges, with the energies of the states that are stable or nearly so from a larger supercell of 200 atoms", "program": "VASP 6.6.1, with our DFT code for the band edges and the permittivity, and pydefect 0.10.1 for the correction", "known_error": "Twenty donors' levels were 0.15 eV from measured ones on average, but the seven deeper than 0.1 eV were 0.4 off and the worst 1.4; formation energies were 0.5 eV off for Schottky and Frenkel pairs, nearly all in halides, and a like calculation of neutral oxygen vacancies was 0.8 eV off; those tests had no larger supercell."}, "notes": ["Only the nearest neighbours are listed, so longer bonds may be left out. An element's sites are numbered in the order in which the structure lists them. HSE06 often makes so wide a gap too narrow, by a few tenths of an eV or, in the widest, by over 2 eV, so levels may lie further from one edge or both than is given, and one just inside the true gap may be missed. The edges' error also passes into the formation energies of charged states, and of those with a shallow or localised carrier.", "The remaining notes are on the crystal's structure and ground state.", "The gap in r²SCAN is typically 20 to 30% too narrow, by our tests.", "With spin–orbit coupling a gap in r²SCAN is usually too narrow, so it needn't be nearer the real one than the gap without."], "caution": "Some of these results are doubtful; see the notes after them.", "structure": {"cell": {"a": 5.798, "b": 8.164, "c": 5.768}, "sites": [["Sr", "4c", 0.0264, 0.25, 0.4943], ["Hf", "4a", 0, 0, 0], ["O", "4c", 0.4849, 0.25, 0.5694], ["O", "8d", 0.2176, 0.5365, 0.7175]], "relaxed_in": "r²SCAN", "starting_structure": "a calculated one from the Materials Project"}, "values": {"host_band_gap_eV": 5.86, "stable_charges": [1, 0], "transition_levels": [{"charges": "+1/0", "above_valence_band_eV": 5.85, "below_conduction_band_eV": 0.01, "kind": "shallow donor"}], "formation_energy_with_fermi_level_at_valence_band_top_eV": {"+1": -2.23, "0": 3.62, "-1": 10.1}, "formation_energy_with_fermi_level_in_mid_gap_eV": 0.7, "growth_for_these_energies": {"favours_the_defect": "most", "chemical_potentials_from_elements_at_0_K_eV": {"Cl": -3.69, "O": -5.67}, "in_equilibrium_with": ["solid SrCl₂ from the Materials Project", "solid HfO₂ from the Materials Project", "solid Hf₆O (structure by analogy)"]}}, "ground_state": {"method": "r²SCAN", "program": "our DFT code", "energy_above_hull_meV_per_atom": 0, "magnetic_order": "none"}, "notes_on_the_results": {"notes": ["Charges from +1 to −1 were calculated, in a supercell of 80 atoms whose images lie 11.5 Å apart. There, at one mean-value k-point, away from Γ, VASP relaxed 25 defect structures with PBEsol, and then, with r²SCAN, the best at each charge that the defect held. A relaxation stops, often at its first step in the second functional, once it is predicted to gain under 4 meV more in the first or 8 meV in the second, and that gain is counted. One that runs out of steps may have up to 50 meV left. The size correction (after Kumagai and Oba) uses a static permittivity of 27 to 31 by axis. Each of two sites of O had its own search through the charges. The numbers here are for the site O1, on which the defect costs least in r²SCAN, to within 0.05 eV, at a charge of +1.", "Aligned by the mean electrostatic potential, HSE06's valence-band top lies 0.72 eV below r²SCAN's, and its conduction-band bottom 0.36 eV above r²SCAN's, whose gap is 4.77 eV with the supercell's settings. These values leave out spin–orbit coupling, which narrows the ground state's gap by 0.11 eV. Unless it is said below, a deep level stays put while those edges move, so its depth changes by that edge's shift.", "With r²SCAN, VASP also relaxed the states that are stable or nearly so in a larger supercell, of 200 atoms whose images lie 15.3 Å apart, and corrected them likewise. That changed their energies by −0.10 eV at +1. The results include those changes, while the structures and any other state's energy are the first cell's. Counting from the valence-band top, the first cell alone gave (+1/0) shallow, about 0.01 eV from the conduction-band bottom by a hydrogen-like model. A still larger cell might move the formation energy by up to as much again, either way.", "The level (+1/0) is shallow: no deeper state of its electron was found by a search that began in PBEsol, and a hydrogen-like model with a calculated band mass of 0.65 free-electron masses binds it by roughly 0.01 eV. No negative state was found to be stable in the gap (though the crossing (+1/−1) lies only 0.31 eV inside the conduction band).", "At a charge of +1, it has 2 Hf at 2.45 Å and 3 Sr at 2.71 to 3.09 Å, where O had 2 Hf at 2.08 Å and 3 Sr at 2.53 to 3.17 Å, and lies 0.3 Å off the site.", "At a charge of −1 it or the atoms near it can rearrange, but the best such structure that was found misses being stable by 0.62 eV where it comes nearest: it has 2 Hf at 2.44 Å, 2 Sr at 2.62 to 2.67 Å and 3 O at 2.67 to 2.84 Å, where O had 2 Hf at 2.08 Å and 2 Sr at 2.53 to 2.69 Å, and lies 1.0 Å off the site.", "At a charge of −1 the extra electrons spread widely from each of the search's usual starting structures that settled in PBEsol, whose conduction band lies too low. So four distorted starting structures were relaxed again at a k-point where that band lies 0.26 eV higher. The lowest structure that kept those electrons localised was relaxed in r²SCAN at the usual k-point, and kept them there too.", "The levels on the other site are only for information, and are from r²SCAN's energies in the first supercell, counted from HSE06's valence-band top. On O2 it costs 0.04 eV more in mid-gap, and has (+1/0) shallow, about 0.01 eV from the conduction-band bottom by a hydrogen-like model.", "Cl₂ and O₂ are taken as no richer than at 1000 K and 1 bar, and all else is at 0 K. With the Fermi level less than 2.23 eV above the valence-band top its energy is below zero, so it would form until it had pushed the Fermi level back. The supercell's shape and volume were held, and the strain around this Cl reaches its images, so the formation energies may be too high or too low."]}, "run_times": {"this_property": ["Our DFT code, r²SCAN single point (20 atoms, 36 k-points): 7 s on 4 vCPUs (AMD EPYC 9R45).", "Our DFT code, HSE06 single point with band energies (20 atoms, 24 k-points, bands at 5 k-points): 2.0 min on 16 vCPUs (AMD EPYC).", "Our DFT code, r²SCAN single point with band energies (20 atoms, 64 k-points, bands at 4 k-points): 17 s on 4 vCPUs (AMD EPYC).", "Our DFT code, r²SCAN DFPT Γ-point phonons, permittivity and Born charges with their ground state (20 atoms, 36 k-points, further k-points of its own for the field's response): 66 s on 16 vCPUs (AMD EPYC).", "pydefect, finite-size charge corrections, 28 runs: 2 to 3 s each on 4 vCPUs, summing to 68 s.", "Its runs, timed or not, include those on the perfect crystal, and any on an element, but not those behind its hull of competing phases."]}}